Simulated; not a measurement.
{"formula": "Sc3Rh3GeAs2", "space_group": "P-62m", "property": "Bader charges", "method": {"name": "r²SCAN, with Bader's analysis of the density", "program": "our DFT code", "known_error": "In our tests on over 100 crystals, our DFT code's and VASP's mean charges of an element differed by 0.01 e in the median, and by about 0.3 e at most, in perchlorates, where our DFT code's match a calculation with all the electrons."}, "notes": ["A Bader charge is not an oxidation state: in a salt it's usually smaller, and in an alloy it also counts how the atoms share the space.", "Our own script averages the atoms' charges, and gives any maximum of the density on a bond between two like atoms of a non-metal or metalloid to those atoms.", "Electrons between the atoms, as in an electride, count as an atom's unless the density has a maximum there."], "structure": {"cell": {"a": 6.653, "c": 3.83}, "sites": [["Sc", "3f", 0.418, 0, 0], ["Rh", "3g", 0.7536, 0, 0.5], ["Ge", "1a", 0, 0, 0], ["As", "2d", "1/3", "2/3", 0.5]], "relaxed_in": "r²SCAN", "starting_structure": "a calculated one from the Open Quantum Materials Database"}, "values": {"mean_charges_e": {"Sc": 1.61, "Rh": -0.78, "Ge": -0.12, "As": -1.18}, "mean_basin_volumes_Å3": {"Sc": 10.6, "Rh": 19.2, "Ge": 15.0, "As": 21.2}}, "ground_state": {"method": "r²SCAN", "program": "our DFT code", "energy_above_hull_meV_per_atom": 0, "magnetic_order": "none"}, "run_times": {"this_property": ["Our DFT code, r²SCAN single point with Bader charges (9 atoms, 832 k-points): 31 s on 4 vCPUs (AMD EPYC)."]}}